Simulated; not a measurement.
{"formula": "Ca3Ge2N2", "space_group": "P2_1/m", "property": "electric field gradients and quadrupole couplings", "method": {"name": "r²SCAN", "program": "dft", "known_error": "In our tests on 74 crystals, 83 quadrupole couplings of various elements lay typically 10% from the measured ones, and within 25% four times in five, though small ones can be far off."}, "notes": ["The gradients are for atoms at rest. Vzz is the tensor's principal value of largest size. A coupling is the size of eQVzz/h, for the isotope's tabulated quadrupole moment Q (Stone, IAEA, INDC(NDS)-0833, 2021). A site's number counts its element's sites in the structure's order."], "caution": "Some of these results are doubtful; see the notes after them.", "structure": {"cell": {"a": 8.511, "b": 3.676, "c": 9.132, "beta": 111.51}, "sites": [["Ca", "2e", 0.0119, 0.25, 0.1663], ["Ca", "2e", 0.6269, 0.25, 0.8502], ["Ca", "2e", 0.8243, 0.25, 0.4468], ["Ge", "2e", 0.27, 0.25, 0.85], ["Ge", "2e", 0.4083, 0.25, 0.4422], ["N", "2e", 0.0688, 0.25, 0.6725], ["N", "2e", 0.1867, 0.25, 0.0149]], "relaxed_in": "r²SCAN", "starting_structure": "a guess, made by putting other elements into another crystal's structure, and relaxing or resizing it with learned potentials"}, "values": {"sites": {"Ca1": {"Vzz_1e21_V_per_m2": -3.27, "asymmetry": 0.72, "isotope": "43Ca", "quadrupole_coupling_size_MHz": 3.23, "highest_NQR_line_MHz": 0.654}, "Ca2": {"Vzz_1e21_V_per_m2": 3.62, "asymmetry": 0.3, "isotope": "43Ca", "quadrupole_coupling_size_MHz": 3.57, "highest_NQR_line_MHz": 0.759}, "Ca3": {"Vzz_1e21_V_per_m2": -0.78, "asymmetry": 0.84, "isotope": "43Ca", "quadrupole_coupling_size_MHz": 0.768, "highest_NQR_line_MHz": 0.152}, "Ge1": {"Vzz_1e21_V_per_m2": 14.2, "asymmetry": 0.97, "isotope": "73Ge", "quadrupole_coupling_size_MHz": 67.2, "highest_NQR_line_MHz": 10.3}, "Ge2": {"Vzz_1e21_V_per_m2": 6.43, "asymmetry": 0.48, "isotope": "73Ge", "quadrupole_coupling_size_MHz": 30.5, "highest_NQR_line_MHz": 4.98}, "N1": {"Vzz_1e21_V_per_m2": -2.43, "asymmetry": 0.98, "isotope": "14N", "quadrupole_coupling_size_MHz": 1.2, "highest_NQR_line_MHz": 1.2}, "N2": {"Vzz_1e21_V_per_m2": -2.7, "asymmetry": 0.89, "Vzz_axis": "at 84° to its shortest bond (to Ge)", "isotope": "14N", "quadrupole_coupling_size_MHz": 1.33, "highest_NQR_line_MHz": 1.3}}}, "ground_state": {"method": "r²SCAN", "program": "dft", "energy_above_hull_meV_per_atom": 22, "magnetic_order": "none"}, "notes_on_the_results": {"notes": ["By Löwdin's projections, N1's p orbital along the axis of Vzz holds 1.52 electrons, and the two across it 1.39 each on average; N2's p orbital along the axis of Vzz holds 1.52 electrons, and the two across it 1.39 each on average. These counts move charge from anions to cations, so they compare only between sites with like neighbours, and to about 0.03 electron. In our tests an imbalance of under 0.2 electron followed the gradient poorly.", "At Ca1, Ca2, Ca3, Ge1 and Ge2, a coarser mesh of k-points may change the gradient by up to a quarter, or by 0.04 × 10²¹ V/m² where it is small.", "Where the asymmetry is near 1, Vzz's sign and axis say little."]}, "run_times": {"this_property": ["r²SCAN single point with electric field gradients, 2 runs (14 atoms): 12 s (350 k-points) and 22 s (728 k-points) on 16 vCPUs (AMD EPYC).", "r²SCAN single point (14 atoms, 350 k-points): 14 s on 16 vCPUs (AMD EPYC).", "Together these used 13 vCPU-minutes."]}}